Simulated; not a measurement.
{"formula": "Tl5Rh2Cl12", "space_group": "C2/m", "property": "Bader charges", "method": {"name": "r²SCAN+rVV10, with Bader's analysis of the density", "program": "our DFT code", "known_error": "In our tests on over 100 crystals, our DFT code's and VASP's mean charges of an element differed by 0.01 e in the median, and by about 0.3 e at most, in perchlorates, where our DFT code's match a calculation with all the electrons."}, "notes": ["Sites are numbered by element in the order of the structure's list, and are given only where an element's atoms differ by 0.05 e or more.", "A Bader charge is not an oxidation state: in a salt it's usually smaller, and in an alloy it also counts how the atoms share the space.", "Our own script averages the atoms' charges, and gives any maximum of the density on a bond between two like atoms of a non-metal or metalloid to those atoms.", "Electrons between the atoms, as in an electride, count as an atom's unless the density has a maximum there.", "The values leave out spin–orbit coupling.", "The remaining notes are on the crystal's structure and ground state.", "The crystal's structure is within 0.1 Å of space group Immm.", "Without a U, r²SCAN+rVV10 can turn an insulating oxide or halide with moments into a metal.", "r²SCAN+rVV10 can give a metal moments that are too large, or that the real one lacks, and can choose the wrong order."], "caution": "The crystal's structure or ground state is in some doubt; see the notes after the results.", "values": {"mean_charges_e": {"Tl": 0.84, "Rh": 0.97, "Cl": -0.51}, "charges_of_unlike_sites_e": {"Tl1": 1.19, "Tl2": 0.75, "Tl3": 0.75, "Cl1": -0.42, "Cl2": -0.37, "Cl3": -0.54, "Cl4": -0.6}, "mean_basin_volumes_Å3": {"Tl": 26.8, "Rh": 13.9, "Cl": 26.6}}, "structure": {"cell": {"a": 17.502, "b": 7.309, "c": 8.66, "beta": 119.58}, "sites": [["Tl", "2a", 0, 0, 0], ["Tl", "4i", 0.2641, 0, 0.0086], ["Tl", "4i", 0.2667, 0, 0.5259], ["Rh", "4h", 0, 0.2568, 0.5], ["Cl", "4i", -0.0001, 0, 0.675], ["Cl", "4i", 0.5001, 0, 0.3171], ["Cl", "8j", 0.1529, 0.2519, 0.6528], ["Cl", "8j", 0.1282, 0.2453, 0.1271]], "relaxed_in": "r²SCAN+rVV10", "starting_structure": "a calculated one from the Alexandria database"}, "ground_state": {"method": "r²SCAN+rVV10", "program": "our DFT code", "energy_above_hull_meV_per_atom": 84, "magnetic_order": "antiferromagnetic", "kind_of_order_is_decided_in_this_method": false}, "notes_on_the_results": {"notes": ["The remaining notes are on the crystal's structure and ground state.", "The crystal's relaxation moved far from the starting structure.", "The magnetic order is undecided, since the lowest states are too close to rank with confidence."]}, "run_times": {"this_property": ["Our DFT code, r²SCAN+rVV10 single point with Bader charges (38 atoms, 120 k-points, spin-polarised): 6.6 min on 16 vCPUs (Intel Xeon)."]}}